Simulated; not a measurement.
{"formula": "BaSr2Po3", "space_group": "P-3m1", "property": "effective masses", "method": {"name": "r²SCAN+rVV10 without spin–orbit coupling or phonons, as the bare bands' conductivity masses, averaged over each edge's carriers at 300 K", "program": "The DFT code and BoltzTraP2 26.3.1", "known_error": "Without spin–orbit coupling, masses in compounds of Tl, Pb, Bi, Po or At can be far off, and in our tests on two lead chalcogenides were about four times the measured ones or more."}, "notes": ["A carrier's mass is the harmonic mean over directions.", "The distance to the next band is the least at one k-point, among the states within 0.1 eV of the edge.", "Spin–orbit coupling on its heavy atoms can change the masses markedly.", "The remaining notes are on the crystal's structure and ground state.", "Nearly all the compounds of Po from which the hull is built are copies of like elements' compounds, so a missing competing phase is likelier than usual.", "Without spin–orbit coupling, the gap in r²SCAN+rVV10 of a compound of Pb, Bi or Po can be far wider than the real one, as it is in PbTe and Bi₂Te₃.", "With spin–orbit coupling a gap in r²SCAN+rVV10 is usually too narrow, so it needn't be nearer the real one than the gap without."], "values": {"electron_mass_mₑ": 0.36, "electron_masses_by_direction_mₑ": {"in the ab plane": 0.36, "along c": 0.37}, "electron_density_of_states_mass_mₑ": 0.92, "effective_density_of_conduction_states_at_300_K_per_cm3": 2.2e+19, "conduction_bottom_at": "M", "distance_to_the_next_conduction_band_eV": 1.25, "hole_mass_mₑ": 0.6, "hole_masses_by_direction_mₑ": {"in the ab plane": 0.61, "along c": 0.59}, "hole_density_of_states_mass_mₑ": 0.85, "effective_density_of_valence_states_at_300_K_per_cm3": 2e+19, "valence_top_at": "Γ", "distance_to_the_next_valence_band_eV": 0.0}, "structure": {"cell": {"a": 4.895, "c": 11.999}, "sites": [["Ba", "1a", 0, 0, 0], ["Sr", "2d", "1/3", "2/3", 0.3386], ["Po", "1b", 0, 0, 0.5], ["Po", "2d", "1/3", "2/3", 0.8222]], "relaxed_in": "r²SCAN+rVV10", "starting_structure": "a guess, made by putting other elements into another crystal's structure, with its cell estimated from like compounds, by learned potentials and a fit to DFT's volumes"}, "ground_state": {"method": "r²SCAN+rVV10", "program": "dft", "energy_above_hull_meV_per_atom": 5, "magnetic_order": "none"}, "run_times": {"this_property": ["r²SCAN+rVV10 single point with band energies (6 atoms, 50 k-points, bands at 31 k-points): 20 s on 4 vCPUs (Intel Xeon).", "r²SCAN+rVV10 single point with band energies, 5 runs (6 atoms, 50 k-points): from 12 s (bands at 180 k-points) to 33 s (bands at 320 k-points) on 16 vCPUs (Intel Xeon), summing to 2.2 min.", "BoltzTraP2, band interpolation and Boltzmann transport (6 atoms, 5 bands, 681 irreducible k-points): 14 s on 4 vCPUs (AMD EPYC).", "Together these used 38 vCPU-minutes."]}}